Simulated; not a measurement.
{"formula": "BaGaSnH", "space_group": "P3m1", "property": "Bader charges", "method": {"name": "r²SCAN, with Bader's analysis of the density", "program": "our DFT code", "known_error": "In our tests on over 100 crystals, our DFT code's and VASP's mean charges of an element differed by 0.01 e in the median, and by about 0.3 e at most, in perchlorates, where our DFT code's match a calculation with all the electrons."}, "notes": ["A Bader charge is not an oxidation state: in a salt it's usually smaller, and in an alloy it also counts how the atoms share the space.", "Our own script averages the atoms' charges, and gives any maximum of the density on a bond between two like atoms of a non-metal or metalloid to those atoms.", "The values leave out spin–orbit coupling.", "The remaining notes are on the crystal's structure and ground state.", "With spin–orbit coupling a gap in r²SCAN is usually too narrow, so it needn't be nearer the real one than the gap without."], "values": {"mean_charges_e": {"Ba": 1.32, "Ga": 0.03, "Sn": -0.78, "H": -0.57}, "mean_basin_volumes_Å3": {"Ba": 28.2, "Ga": 21.6, "Sn": 37.8, "H": 9.5}}, "structure": {"cell": {"a": 4.561, "c": 5.387}, "sites": [["Ba", "1a", 0, 0, 0], ["Ga", "1b", "1/3", "2/3", 0.4172], ["Sn", "1c", "2/3", "1/3", 0.5419], ["H", "1b", "1/3", "2/3", 0.0985]], "relaxed_in": "r²SCAN", "starting_structure": "a calculated one from the Materials Project"}, "ground_state": {"method": "r²SCAN", "program": "our DFT code", "energy_above_hull_meV_per_atom": 0, "magnetic_order": "none"}, "notes_on_the_results": {"notes": ["The remaining notes are on the crystal's structure and ground state.", "At its size, the gap in r²SCAN is typically 20 to 40% too narrow, by our tests, and can be under half the real one."]}, "run_times": {"this_property": ["Our DFT code, r²SCAN single point with Bader charges (4 atoms, 448 k-points): 7 s on 4 vCPUs (AMD EPYC)."]}}